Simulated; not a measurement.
{"material": "amorphous Ti₀.₆Hf₀.₄O₂ on Ge", "family": "amorphous insulators on silicon, germanium and other cubic channels", "design": {"channel": "Ge", "host": "Ti", "guest": "Hf", "share": 0.4, "nitrogen": 0}, "what": "one cell of amorphous Ti₀.₆Hf₀.₄O₂", "formula": "Hf14Ti21O70", "method": "Quenched from the melt with the learned potential PET-MAD, which also gave the vibrations, and relaxed with its cell in r²SCAN (our DFT code). The gap with vibrations is from one snapshot, so its difference from the gap at rest is noisy. A gap is at Γ. It passes over one filled level for every 20 anions, and up to as many empty ones that are spread over fewer than ten atoms. The optical permittivity is from r²SCAN in VASP.", "check_against_measurements": {"summary": "This method failed its check, against internal photoemission from one group on 12 channels and photoemission from seven groups on silicon. Between channels, a change in the insulator's conduction edge over the channel's valence edge was 0.68 eV off (root mean square), where 0.5 was allowed and predicting no change gives 0.70. A change of insulator was 0.69 eV off for electrons, against 0.64, and 0.87 for holes, against 0.92. Without silica, both were about twice as far off as predicting no change. Against internal photoemission, the conduction edges of insulators other than silica lay 0.5 eV too low on silicon, on average, and 0.5 eV too high on germanium. Barriers for holes were 0.7 eV too high on average, and Al₂O₃'s and HfO₂'s on silicon 0.9 to 2.3 eV too high. Nine of the alloy channels weren't compared, SiGe among them. The channel's gap, which the barrier for electrons subtracts, is unchecked, as are the density, the permittivity and the bonds.", "properties": {}}, "caveats": ["By our own rule, a cell is partly crystallised if its cations' strongest Bragg peak is over half a perfect crystal's. Glassy ones have 0.15 to 0.4 of it, and some lie between.", "The hybrid's gaps of these glasses can miss those of real films by about 2 eV either way. Silica's is 9.9 eV against a measured 8.9 (Afanas'ev and Stesmans, 2000)."], "quench_ps": 14.1, "partly_crystallised": false, "density_g_cm3": 5.521, "optical_permittivity_zz": 4.596, "gap_ev": {"r2scan": 3.49, "hse06": 4.731, "dielectric_dependent_pbe0": 5.183, "dielectric_dependent_pbe0_with_vibrations": 4.698}, "cations": {"Hf": {"anions_around": 6.429, "median_bond_angstrom": 2.092}, "Ti": {"anions_around": 5.381, "median_bond_angstrom": 1.928}}, "largest_force_left_ev_angstrom": 0.035, "structure_from_learned_potential": {"lattice_angstrom": [[11.178, 0.0, 0.0], [0.0, 11.178, 0.0], [0.0, 0.0, 11.178]], "sites_fractional": [["O", 0.8492, 0.0045, 0.837], ["O", 0.603, 0.335, 0.2952], ["O", 0.0615, 0.4276, 0.0784], ["O", 0.4062, 0.6955, 0.9999], ["O", 0.0169, 0.6391, 0.9461], ["O", 0.2098, 0.7112, 0.1269], ["Hf", 0.4723, 0.2129, 0.0582], ["Ti", 0.11, 0.5904, 0.0613], ["Ti", 0.5257, 0.2028, 0.372], ["Hf", 0.6145, 0.9816, 0.1847], ["Hf", 0.263, 0.8004, 0.6841], ["Hf", 0.2388, 0.3788, 0.7461], ["Ti", 0.7622, 0.9671, 0.7078], ["O", 0.5339, 0.5502, 0.1522], ["O", 0.2735, 0.1915, 0.0885], ["O", 0.3975, 0.3713, 0.1368], ["Ti", 0.3362, 0.101, 0.7869], ["O", 0.808, 0.4353, 0.0507], ["O", 0.8739, 0.1224, 0.0431], ["Ti", 0.0063, 0.1945, 0.3422], ["O", 0.4262, 0.5197, 0.5661], ["O", 0.2279, 0.2218, 0.8207], ["Ti", 0.909, 0.4516, 0.1727], ["Hf", 0.1274, 0.8166, 0.2554], ["O", 0.8922, 0.0624, 0.3136], ["O", 0.3795, 0.4576, 0.8224], ["O", 0.3376, 0.5015, 0.3396], ["O", 0.7801, 0.923, 0.1489], ["O", 0.6378, 0.06, 0.8015], ["O", 0.5981, 0.86, 0.3453], ["Ti", 0.7228, 0.7091, 0.836], ["Ti", 0.787, 0.6253, 0.6009], ["O", 0.5952, 0.5718, 0.8962], ["Ti", 0.4879, 0.459, 0.2704], ["O", 0.992, 0.1257, 0.4962], ["O", 0.6175, 0.9778, 0.5808], ["O", 0.559, 0.3561, 0.9811], ["O", 0.4934, 0.8885, 0.0874], ["Hf", 0.6216, 0.2123, 0.6974], ["O", 0.8413, 0.2695, 0.4213], ["O", 0.6312, 0.1111, 0.0568], ["O", 0.6054, 0.8274, 0.8606], ["O", 0.0763, 0.1155, 0.1973], ["Ti", 0.2353, 0.3848, 0.411], ["O", 0.146, 0.9676, 0.3574], ["O", 0.4107, 0.8163, 0.5338], ["O", 0.1868, 0.3533, 0.2561], ["Hf", 0.3757, 0.6482, 0.4458], ["O", 0.0909, 0.4668, 0.772], ["O", 0.3982, 0.292, 0.4097], ["Hf", 0.0174, 0.9453, 0.4871], ["O", 0.2453, 0.6479, 0.5823], ["O", 0.6239, 0.2334, 0.5091], ["Ti", 0.3757, 0.7836, 0.1455], ["O", 0.1155, 0.8406, 0.586], ["O", 0.61, 0.3892, 0.7344], ["O", 0.4304, 0.1302, 0.9106], ["O", 0.7376, 0.6972, 0.2069], ["O", 0.4129, 0.062, 0.4397], ["O", 0.7568, 0.7047, 0.4625], ["Hf", 0.0884, 0.6603, 0.4931], ["O", 0.3393, 0.9222, 0.8147], ["O", 0.998, 0.8724, 0.1335], ["O", 0.4316, 0.1785, 0.6703], ["O", 0.2769, 0.9193, 0.1875], ["O", 0.1941, 0.1918, 0.3976], ["Ti", 0.4519, 0.8106, 0.8855], ["Ti", 0.6532, 0.6989, 0.3402], ["Ti", 0.7539, 0.1094, 0.9246], ["Ti", 0.3055, 0.1606, 0.5353], ["O", 0.9586, 0.633, 0.6205], ["O", 0.647, 0.0777, 0.3421], ["Hf", 0.5067, 0.5401, 0.7142], ["Ti", 0.8592, 0.7607, 0.1212], ["O", 0.4543, 0.1209, 0.2199], ["Hf", 0.2533, 0.0887, 0.2462], ["O", 0.8223, 0.5612, 0.8051], ["Hf", 0.4446, 0.5067, 0.0012], ["O", 0.8032, 0.7962, 0.7259], ["O", 0.8047, 0.7396, 0.978], ["O", 0.6418, 0.6518, 0.6779], ["Hf", 0.716, 0.4294, 0.8985], ["O", 0.1418, 0.7155, 0.78], ["O", 0.2449, 0.3198, 0.5792], ["Ti", 0.7363, 0.391, 0.4117], ["O", 0.5608, 0.5672, 0.3866], ["O", 0.9774, 0.6251, 0.173], ["O", 0.1154, 0.4846, 0.449], ["O", 0.7505, 0.255, 0.854], ["O", 0.8469, 0.9482, 0.5491], ["O", 0.997, 0.7873, 0.3872], ["Ti", 0.2161, 0.35, 0.1045], ["O", 0.7791, 0.1396, 0.6475], ["O", 0.2444, 0.0523, 0.6309], ["O", 0.8074, 0.4835, 0.3065], ["Ti", 0.9293, 0.0276, 0.1541], ["Ti", 0.5145, 0.9303, 0.4747], ["Hf", 0.7806, 0.1057, 0.472], ["O", 0.9544, 0.3123, 0.2431], ["O", 0.2151, 0.7075, 0.3687], ["O", 0.7604, 0.4752, 0.5499], ["O", 0.2573, 0.4968, 0.0213], ["O", 0.4113, 0.7072, 0.7642], ["O", 0.4315, 0.7284, 0.2804], ["Ti", 0.0183, 0.6092, 0.7847]]}, "structure_after_r2scan": {"lattice_angstrom": [[10.9, 0.051, -0.187], [0.051, 10.959, -0.106], [-0.187, -0.106, 11.646]], "sites_fractional": [["O", 0.865, 0.0138, 0.8352], ["O", 0.5978, 0.3371, 0.2947], ["O", 0.0594, 0.4196, 0.0858], ["O", 0.3879, 0.7007, 0.9897], ["O", 0.0357, 0.64, 0.9388], ["O", 0.2236, 0.6827, 0.1417], ["Hf", 0.4753, 0.2085, 0.0578], ["Ti", 0.1133, 0.581, 0.0574], ["Ti", 0.5337, 0.2077, 0.3775], ["Hf", 0.621, 0.9914, 0.1984], ["Hf", 0.2517, 0.8166, 0.6708], ["Hf", 0.2254, 0.3745, 0.7399], ["Ti", 0.7782, 0.9762, 0.706], ["O", 0.4916, 0.5829, 0.1458], ["O", 0.278, 0.1785, 0.0893], ["O", 0.4001, 0.3698, 0.1365], ["Ti", 0.3352, 0.1, 0.7846], ["O", 0.7979, 0.4422, 0.0582], ["O", 0.8808, 0.1144, 0.0429], ["Ti", 0.0077, 0.1978, 0.3428], ["O", 0.4398, 0.5227, 0.5593], ["O", 0.2154, 0.2135, 0.8082], ["Ti", 0.9105, 0.4489, 0.1722], ["Hf", 0.1331, 0.8004, 0.2515], ["O", 0.9055, 0.0562, 0.3171], ["O", 0.3706, 0.4569, 0.8119], ["O", 0.3459, 0.4952, 0.3448], ["O", 0.7872, 0.9266, 0.1594], ["O", 0.6458, 0.0546, 0.7958], ["O", 0.6001, 0.8823, 0.3494], ["Ti", 0.7204, 0.7144, 0.8421], ["Ti", 0.773, 0.6429, 0.5987], ["O", 0.587, 0.5732, 0.896], ["Ti", 0.4827, 0.4704, 0.2616], ["O", 0.9932, 0.1322, 0.4928], ["O", 0.6191, 0.9898, 0.5818], ["O", 0.5552, 0.3588, 0.9835], ["O", 0.5121, 0.8651, 0.1219], ["Hf", 0.6226, 0.2107, 0.6974], ["O", 0.8423, 0.2839, 0.4183], ["O", 0.6317, 0.1037, 0.0563], ["O", 0.5942, 0.8254, 0.8741], ["O", 0.0859, 0.1131, 0.2025], ["Ti", 0.2382, 0.3731, 0.4107], ["O", 0.1573, 0.9558, 0.3532], ["O", 0.4087, 0.816, 0.5398], ["O", 0.195, 0.3422, 0.257], ["Hf", 0.3673, 0.6495, 0.4561], ["O", 0.0832, 0.4789, 0.7572], ["O", 0.3978, 0.285, 0.4287], ["Hf", 0.0099, 0.9442, 0.463], ["O", 0.2355, 0.6488, 0.5815], ["O", 0.6237, 0.2339, 0.5163], ["Ti", 0.3975, 0.7567, 0.1549], ["O", 0.1048, 0.8387, 0.5646], ["O", 0.6117, 0.3889, 0.7398], ["O", 0.4308, 0.138, 0.906], ["O", 0.7337, 0.7029, 0.2143], ["O", 0.413, 0.0574, 0.4328], ["O", 0.7257, 0.725, 0.4724], ["Hf", 0.0744, 0.6551, 0.4878], ["O", 0.328, 0.9248, 0.8134], ["O", 0.0052, 0.869, 0.1318], ["O", 0.4302, 0.177, 0.6717], ["O", 0.2878, 0.8995, 0.1909], ["O", 0.1941, 0.1863, 0.399], ["Ti", 0.4346, 0.8025, 0.8759], ["Ti", 0.6398, 0.711, 0.335], ["Ti", 0.7588, 0.1047, 0.9255], ["Ti", 0.3071, 0.1539, 0.5364], ["O", 0.9475, 0.6403, 0.6151], ["O", 0.666, 0.0965, 0.343], ["Hf", 0.5014, 0.5388, 0.7135], ["Ti", 0.8564, 0.7614, 0.1265], ["O", 0.4609, 0.1192, 0.2219], ["Hf", 0.2633, 0.0728, 0.2523], ["O", 0.8221, 0.5639, 0.8196], ["Hf", 0.4353, 0.5059, 0.9911], ["O", 0.8016, 0.8015, 0.7352], ["O", 0.8033, 0.7431, 0.985], ["O", 0.637, 0.6561, 0.6902], ["Hf", 0.716, 0.4326, 0.9017], ["O", 0.1253, 0.7406, 0.7659], ["O", 0.239, 0.3132, 0.5799], ["Ti", 0.7397, 0.4186, 0.4002], ["O", 0.5934, 0.5491, 0.3653], ["O", 0.9797, 0.6273, 0.1619], ["O", 0.1138, 0.4756, 0.4451], ["O", 0.7522, 0.2534, 0.8637], ["O", 0.8531, 0.9543, 0.5517], ["O", 0.988, 0.781, 0.3706], ["Ti", 0.2187, 0.3361, 0.1089], ["O", 0.7893, 0.151, 0.6533], ["O", 0.255, 0.0313, 0.6224], ["O", 0.8355, 0.4997, 0.3119], ["Ti", 0.9386, 0.0257, 0.1566], ["Ti", 0.5152, 0.9282, 0.4806], ["Hf", 0.7905, 0.1235, 0.4818], ["O", 0.9418, 0.3013, 0.2347], ["O", 0.2076, 0.693, 0.3716], ["O", 0.7527, 0.4897, 0.5432], ["O", 0.2503, 0.4734, 0.0061], ["O", 0.398, 0.7056, 0.7539], ["O", 0.4476, 0.7241, 0.3108], ["Ti", 0.0113, 0.6252, 0.7805]]}, "run_times": ["r²SCAN and HSE06 on the channel's crystal in our DFT code (8 atoms): 44 s on 16 vCPUs (Intel Xeon).", "melt, quench and vibrations of the glass with PET-MAD, 6 runs (105 atoms): 894 to 1,101 s each on 4 vCPUs (Intel Xeon).", "r²SCAN relaxation of the glass in our DFT code, 6 runs (105 atoms): 194 to 494 s each on 16 vCPUs (AMD EPYC).", "levels of the glass in our DFT code, once with HSE06 and twice with dielectric-dependent PBE0, 6 runs (105 atoms): 345 to 821 s each on 16 vCPUs (AMD EPYC, Intel Xeon).", "melt and quench of the insulator on the channel with PET-MAD, 10 runs (224 atoms): 819 to 1,244 s each on 16 vCPUs (AMD EPYC, Intel Xeon).", "r²SCAN relaxation of the stack in our DFT code, 10 runs (224 atoms): 231 to 688 s each on 16 vCPUs (AMD EPYC, Intel Xeon)."]}